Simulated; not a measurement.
{"material": "amorphous SiO₂/largely crystalline HfO₂ with an oxide layer of 50% Ge and 50% Zr", "family": "dipole layers between amorphous silica and largely crystalline hafnia", "design": {"dopant": "Ge", "codopant": "Zr", "share": 50}, "added_cations_1e14_per_cm2": {"Ge": 3.63, "Zr": 3.63}, "method": "Learned potentials made this structure. NEP89 quenched the two films, and PET-MAD relaxed them, and then, with every mass set to 25 u, melted the middle of the stack at 5000 K, held it at 3200 K for 4.5 ps, cooled it to 1400 K in 9 ps and then to 100 K, and relaxed it. r²SCAN at 500 eV (PAW, Γ point, dipole correction) then relaxed it for up to 12 steps, towards 0.12 eV/Å. Atoms tagged 0 stayed where the potentials put them, and those tagged 2 moved as one body. The undoped stacks' and crystalline oxides' values were calculated beforehand in the DFT code, with the same PAW files. A threshold shift is the vacuum step of a blank, which is the same stack with a layer of HfO₂, less this stack's.", "check_against_measurements": "This method missed its check: for six elements, differences between mean shifts were 0.32 V off, where 0.25 was allowed and predicting no change gives 0.44. That supports a large change's direction, and not its size. The other quantities are unchecked. No measured shift was compared for Ge. No measured shift was compared for Zr.", "limits": "There is no silicon channel, gate metal or fixed charge, and the layer was put at the interface by hand. The potentials have no explicit long-range electrostatics. PET-MAD's energies favour large dipoles more than r²SCAN's do, so it probably exaggerates differences between layers. The slab's free faces can set its gap. The melt's height is fixed by an assumed volume for each oxide, which the added thickness mostly repeats.", "note": "This is one small glass. Its step scatters from glass to glass by 0.6 to 1.2 V, depending on the layer, so only the mean of many is a prediction. A state's shares are as the DFT code divides it among the atoms, and another division would give other shares.", "zero_of_the_shifts": "The blank only adds HfO₂ to HfO₂, which should shift nothing, yet its vacuum step lies 0.26 ± 0.05 V from that of the stack with no layer, for an unknown cause. So the zero of these shifts is unsure by about that much, and those from the blank were mostly more negative than the measured ones. This layer's mean shift is negative from the blank and positive from the stack with no layer, so the calculation doesn't show which way it moves a threshold.", "threshold_shift_of_all_cells_V": {"mean": -0.046, "standard_error": 0.062, "cells": 127, "mean_from_the_stack_with_no_layer": 0.218}, "r2SCAN": {"vacuum_step_hafnia_less_silica_eV": -1.102, "slab_gap_eV": 3.802, "highest_filled_state_shares": {"Si": 0.0, "O": 0.95, "Hf": 0.05, "Zr": 0.0, "Ge": 0.0}, "lowest_empty_state_shares": {"Si": 0.02, "O": 0.46, "Hf": 0.13, "Zr": 0.26, "Ge": 0.13}, "threshold_shift_V": -0.98, "largest_force_left_eV_per_angstrom": 0.099, "dopants": {"Ge": {"effective_coordination_number": 4.13, "oxygen_bond_angstrom": 1.778, "share_of_its_oxygens_on_Si": 0.36, "share_of_its_oxygens_on_Hf": 0.36}, "Zr": {"effective_coordination_number": 5.39, "oxygen_bond_angstrom": 2.093, "share_of_its_oxygens_on_Si": 0.27, "share_of_its_oxygens_on_Hf": 0.59}}, "Si_O_Si_bridges": 40, "oxygens_on_one_Si": 16, "O_O_bonds": 0}, "structure_from_the_learned_potentials": {"cell_angstrom": [10.5, 10.5, 29.0], "elements": "Si Si Si O O Si O Si O O O O O Si O Si O Si O O O Si O O Si O O O O O Si Si Si O Si Si O Si O O O O Si O Si O O O O O Si Si O O O Si Si O O O Si O O Si O O O O O O O O Hf O O O Hf O O O O O O O O O O O Hf Hf O O O O Hf O Hf Hf Hf Hf Hf O O O O Hf O Hf O Hf Hf O O O O Hf O O Hf O Hf Hf Hf O O Hf Hf O Hf Hf O O O O Hf O O O O O O O O O O O Zr O O Ge Ge O Ge Zr Ge O O O O O O O Zr Zr O O O O", "tags": "100000100111101010100010000011111100110000011010001111111110111101101000122212212212222111111221112121211212122211211122211221112212212111221221111111111111111111111111", "positions_angstrom": [[6.223, 1.797, 13.982], [4.351, 6.326, 8.767], [2.448, 8.462, 7.919], [2.838, 4.144, 6.079], [7.627, 9.33, 5.221], [5.653, 1.527, 7.668], [5.265, 0.626, 8.954], [7.677, 0.293, 5.915], [6.146, 0.677, 6.349], [1.881, 2.047, 12.214], [8.244, 9.74, 11.425], [4.003, 6.122, 10.362], [4.008, 7.798, 13.653], [7.079, 5.138, 6.021], [6.09, 2.868, 17.595], [1.261, 4.443, 6.328], [1.143, 2.633, 9.81], [0.442, 7.311, 6.269], [4.52, 9.22, 10.767], [1.574, 8.473, 6.535], [0.241, 3.421, 5.527], [9.214, 2.897, 5.844], [8.379, 5.428, 12.215], [8.537, 1.519, 5.184], [8.112, 7.9, 5.851], [5.745, 7.101, 8.609], [7.882, 7.853, 7.472], [10.353, 6.924, 7.72], [9.636, 4.428, 10.028], [8.721, 5.349, 17.643], [0.002, 7.767, 9.194], [9.399, 10.323, 10.465], [9.021, 5.757, 10.762], [1.599, 5.137, 10.371], [7.291, 6.694, 8.461], [4.309, 4.074, 6.757], [6.328, 9.182, 13.038], [7.686, 10.091, 12.895], [3.362, 9.729, 8.267], [4.557, 2.524, 7.069], [8.149, 4.062, 5.459], [8.451, 0.153, 7.333], [8.473, 1.536, 8.202], [9.705, 9.173, 9.374], [4.064, 10.305, 9.615], [7.405, 5.312, 7.613], [1.535, 8.258, 9.239], [3.285, 7.091, 7.833], [7.002, 2.208, 8.271], [9.685, 7.836, 5.417], [0.417, 1.352, 12.643], [8.044, 6.227, 13.627], [10.169, 6.896, 10.522], [2.956, 5.19, 12.659], [1.034, 5.871, 14.712], [8.82, 4.711, 19.133], [2.447, 2.253, 10.689], [8.988, 1.167, 9.676], [8.893, 9.986, 14.068], [4.376, 4.826, 8.192], [3.05, 5.005, 11.06], [7.81, 6.433, 9.929], [3.05, 0.848, 10.284], [0.65, 4.154, 9.492], [0.984, 4.418, 7.948], [0.104, 0.278, 11.477], [5.262, 8.301, 19.981], [9.368, 2.627, 7.441], [8.625, 3.104, 18.833], [7.318, 6.586, 5.286], [1.026, 5.926, 5.691], [5.529, 4.662, 5.831], [0.832, 9.782, 19.668], [3.84, 6.418, 21.993], [6.328, 1.172, 23.752], [3.84, 9.918, 21.995], [6.459, 2.866, 19.703], [6.37, 6.419, 21.795], [1.123, 6.414, 21.816], [4.991, 4.443, 20.061], [6.327, 4.67, 23.75], [3.528, 1.165, 23.813], [6.051, 0.627, 15.128], [8.767, 8.166, 23.816], [1.082, 4.665, 23.772], [6.327, 8.175, 23.745], [9.097, 2.912, 22.001], [3.432, 10.109, 13.228], [9.339, 1.269, 18.366], [5.973, 6.398, 19.579], [0.034, 8.049, 20.228], [3.727, 5.143, 15.311], [2.318, 4.728, 20.12], [6.369, 9.926, 21.791], [2.379, 6.416, 23.396], [7.362, 4.821, 19.839], [1.285, 6.327, 19.683], [2.983, 2.909, 20.059], [10.215, 1.163, 22.296], [2.564, 0.997, 17.462], [7.62, 9.917, 23.38], [1.949, 9.597, 17.983], [1.124, 9.917, 21.815], [9.333, 9.767, 18.671], [1.9, 3.187, 14.619], [2.379, 2.914, 23.395], [6.069, 5.094, 16.366], [10.212, 4.663, 22.298], [2.618, 7.841, 19.616], [7.62, 6.416, 23.382], [2.379, 9.916, 23.396], [9.096, 9.914, 21.999], [7.667, 7.354, 19.368], [4.912, 6.789, 17.817], [6.372, 2.915, 21.793], [7.776, 3.899, 16.232], [4.847, 1.735, 20.142], [10.25, 1.049, 20.161], [7.62, 2.913, 23.382], [3.527, 8.166, 23.812], [4.958, 4.668, 22.276], [4.432, 3.789, 16.778], [7.449, 9.273, 19.389], [1.124, 2.91, 21.814], [3.843, 2.917, 21.997], [3.841, 8.536, 18.256], [10.272, 5.927, 16.264], [1.178, 8.576, 14.033], [4.957, 8.17, 22.274], [4.96, 1.168, 22.276], [2.744, 0.002, 15.585], [1.083, 8.167, 23.773], [8.766, 4.663, 23.814], [6.687, 9.323, 17.593], [10.213, 8.166, 22.298], [1.013, 6.026, 17.745], [2.18, 1.139, 19.485], [4.378, 0.034, 17.867], [1.084, 1.167, 23.773], [8.77, 1.162, 23.814], [9.889, 3.75, 15.977], [9.097, 6.415, 22.004], [3.526, 4.667, 23.811], [6.881, 3.109, 14.65], [3.101, 3.115, 18.056], [0.936, 0.76, 14.078], [3.059, 1.511, 14.162], [9.795, 2.35, 13.194], [9.834, 7.869, 16.009], [2.788, 8.947, 14.671], [9.95, 8.543, 14.427], [4.775, 2.113, 13.33], [4.67, 9.044, 12.524], [5.107, 6.668, 15.465], [2.288, 4.84, 14.233], [6.491, 6.6, 14.001], [7.278, 0.953, 19.038], [8.36, 1.678, 16.457], [0.5, 1.35, 17.061], [10.081, 4.999, 20.063], [7.225, 1.14, 12.888], [9.021, 7.507, 13.362], [6.151, 0.659, 17.086], [10.069, 1.966, 15.234], [8.504, 5.435, 14.962], [3.622, 8.096, 16.08], [3.977, 2.096, 15.964], [3.519, 3.463, 10.74]]}, "structure_after_r2SCAN": {"cell_angstrom": [10.5, 10.5, 29.0], "elements": "Si Si Si O O Si O Si O O O O O Si O Si O Si O O O Si O O Si O O O O O Si Si Si O Si Si O Si O O O O Si O Si O O O O O Si Si O O O Si Si O O O Si O O Si O O O O O O O O Hf O O O Hf O O O O O O O O O O O Hf Hf O O O O Hf O Hf Hf Hf Hf Hf O O O O Hf O Hf O Hf Hf O O O O Hf O O Hf O Hf Hf Hf O O Hf Hf O Hf Hf O O O O Hf O O O O O O O O O O O Zr O O Ge Ge O Ge Zr Ge O O O O O O O Zr Zr O O O O", "tags": "100000100111101010100010000011111100110000011010001111111110111101101000122212212212222111111221112121211212122211211122211221112212212111221221111111111111111111111111", "positions_angstrom": [[6.306, 1.933, 13.797], [4.351, 6.326, 8.767], [2.448, 8.462, 7.919], [2.838, 4.144, 6.079], [7.627, 9.33, 5.221], [5.653, 1.527, 7.668], [5.301, 0.598, 8.932], [7.677, 0.293, 5.915], [6.146, 0.677, 6.349], [1.928, 2.101, 12.12], [8.258, 9.767, 11.334], [3.973, 6.136, 10.343], [4.046, 7.853, 13.561], [7.079, 5.138, 6.021], [6.223, 3.011, 17.412], [1.261, 4.443, 6.328], [1.173, 2.584, 9.718], [0.442, 7.311, 6.269], [4.576, 9.186, 10.698], [1.574, 8.473, 6.535], [0.241, 3.421, 5.527], [9.214, 2.897, 5.844], [8.432, 5.45, 12.183], [8.537, 1.519, 5.184], [8.112, 7.9, 5.851], [5.745, 7.101, 8.609], [7.882, 7.853, 7.472], [10.353, 6.924, 7.72], [9.633, 4.396, 9.987], [8.809, 5.52, 17.486], [0.022, 7.76, 9.18], [9.446, 10.327, 10.414], [9.049, 5.74, 10.723], [1.581, 5.06, 10.417], [7.291, 6.694, 8.461], [4.309, 4.074, 6.757], [6.363, 9.308, 12.984], [7.715, 10.207, 12.786], [3.362, 9.729, 8.267], [4.557, 2.524, 7.069], [8.149, 4.062, 5.459], [8.451, 0.153, 7.333], [8.473, 1.536, 8.202], [9.738, 9.171, 9.329], [4.098, 10.286, 9.59], [7.405, 5.312, 7.613], [1.553, 8.246, 9.243], [3.285, 7.091, 7.833], [7.002, 2.208, 8.271], [9.685, 7.836, 5.417], [0.477, 1.377, 12.548], [8.084, 6.353, 13.517], [10.199, 6.871, 10.488], [3.067, 5.115, 12.617], [1.049, 5.968, 14.536], [8.956, 4.882, 18.965], [2.495, 2.252, 10.593], [9.038, 1.185, 9.652], [8.937, 10.108, 13.924], [4.376, 4.826, 8.192], [3.075, 4.969, 11.019], [7.832, 6.431, 9.914], [3.102, 0.832, 10.264], [0.652, 4.113, 9.48], [0.984, 4.418, 7.948], [0.161, 0.268, 11.417], [5.438, 8.482, 19.787], [9.368, 2.627, 7.441], [8.75, 3.279, 18.655], [7.318, 6.586, 5.286], [1.026, 5.926, 5.691], [5.529, 4.662, 5.831], [0.973, 9.965, 19.476], [4.006, 6.604, 21.788], [6.494, 1.357, 23.547], [4.007, 10.103, 21.79], [6.598, 3.042, 19.509], [6.536, 6.604, 21.59], [1.289, 6.6, 21.611], [5.136, 4.625, 19.844], [6.493, 4.855, 23.544], [3.694, 1.35, 23.608], [6.167, 0.759, 14.941], [8.934, 8.351, 23.61], [1.248, 4.85, 23.567], [6.494, 8.36, 23.54], [9.263, 3.097, 21.796], [3.51, 10.181, 13.114], [9.466, 1.438, 18.198], [6.148, 6.577, 19.381], [0.189, 8.223, 20.03], [3.74, 5.273, 15.238], [2.46, 4.912, 19.899], [6.536, 10.11, 21.586], [2.545, 6.601, 23.191], [7.514, 4.995, 19.693], [1.433, 6.52, 19.475], [3.101, 3.085, 19.889], [10.381, 1.348, 22.09], [2.705, 1.162, 17.303], [7.786, 10.102, 23.175], [2.095, 9.764, 17.814], [1.29, 10.102, 21.61], [9.474, 9.947, 18.508], [1.93, 3.25, 14.567], [2.545, 3.099, 23.19], [6.133, 5.22, 16.196], [10.378, 4.848, 22.093], [2.791, 8.0, 19.433], [7.786, 6.601, 23.177], [2.545, 10.101, 23.191], [9.263, 10.099, 21.794], [7.833, 7.532, 19.166], [5.104, 7.012, 17.606], [6.538, 3.1, 21.588], [7.856, 4.033, 16.07], [4.994, 1.914, 19.943], [10.403, 1.254, 19.965], [7.786, 3.098, 23.176], [3.694, 8.351, 23.607], [5.125, 4.853, 22.071], [4.539, 3.912, 16.611], [7.584, 9.448, 19.212], [1.29, 3.095, 21.608], [4.009, 3.102, 21.792], [3.997, 8.726, 18.08], [10.323, 6.119, 16.124], [1.233, 8.68, 13.892], [5.124, 8.355, 22.069], [5.126, 1.353, 22.07], [2.852, 0.132, 15.448], [1.249, 8.352, 23.568], [8.932, 4.848, 23.608], [6.835, 9.498, 17.408], [10.379, 8.351, 22.093], [1.127, 6.227, 17.545], [2.336, 1.288, 19.33], [4.527, 0.208, 17.678], [1.25, 1.352, 23.568], [8.936, 1.347, 23.609], [9.972, 3.937, 15.825], [9.264, 6.6, 21.798], [3.692, 4.852, 23.606], [6.945, 3.247, 14.484], [3.22, 3.242, 17.885], [1.015, 0.824, 13.981], [3.148, 1.605, 14.015], [9.889, 2.424, 13.068], [9.867, 8.054, 15.854], [2.828, 9.058, 14.554], [9.997, 8.68, 14.259], [4.841, 2.213, 13.156], [4.73, 9.079, 12.451], [5.17, 6.807, 15.337], [2.316, 4.913, 14.174], [6.53, 6.731, 13.841], [7.419, 1.117, 18.867], [8.483, 1.835, 16.287], [0.638, 1.527, 16.931], [10.231, 5.171, 19.871], [7.288, 1.264, 12.691], [9.069, 7.617, 13.217], [6.312, 0.826, 16.894], [10.238, 2.158, 15.112], [8.543, 5.611, 14.872], [3.674, 8.234, 15.958], [4.104, 2.231, 15.779], [3.569, 3.456, 10.605]]}, "run_times": ["melt and quench of 2 cells with the learned potential PET-MAD, 64 runs (168 atoms): 2,109 to 6,136 s each on 4 vCPUs (AMD EPYC, Intel Xeon).", "r²SCAN relaxation, 128 runs (168 atoms): 109 to 1,569 s each on 16 vCPUs (AMD EPYC, Intel Xeon).", "HSE06 single point, 4 runs (168 atoms): 424 to 1,477 s each on 16 vCPUs (AMD EPYC, Intel Xeon)."]}